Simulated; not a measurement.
{"formula": "KSbSe2", "space_group": "P-1", "property": "effective masses", "method": {"name": "r²SCAN+rVV10 without spin–orbit coupling or phonons, as the bare bands' conductivity masses, averaged over each edge's carriers at 300 K", "program": "The DFT code and BoltzTraP2 26.3.1", "known_error": "In our tests against HSE06 with spin–orbit coupling, r²SCAN's mean masses were 8% off for the electrons of 12 semiconductors and 13% off for the holes of nine, which were mostly too light."}, "notes": ["A carrier's mass is the harmonic mean over directions.", "The distance to the next band is the least at one k-point, among the states within 0.1 eV of the edge.", "Spin–orbit coupling on its heavy atoms can change the masses markedly.", "Coordinates of k are in the reciprocal axes of the conventional cell.", "The remaining notes are on the crystal's structure and ground state.", "The gap in r²SCAN+rVV10 is typically 20 to 30% too narrow, by our tests."], "values": {"electron_mass_mₑ": 0.55, "electron_masses_by_direction_mₑ": {"at 5° from a": 0.2, "at 10° from the normal to the ab plane": 2.8, "at 18° from b": 7.9}, "electron_density_of_states_mass_mₑ": 2.0, "effective_density_of_conduction_states_at_300_K_per_cm3": 7.1e+19, "conduction_bottom_at": "near k = (−0.49, 0.15, 0.32)", "distance_to_the_next_conduction_band_eV": 0.05, "hole_mass_mₑ": 2.8, "hole_masses_by_direction_mₑ": {"at 7° from [111]": 1.5, "at 16° from b": 4.4, "at 18° from a": 6.5}, "hole_density_of_states_mass_mₑ": 6.4, "effective_density_of_valence_states_at_300_K_per_cm3": 4e+20, "valence_top_at": "zone-boundary point k = (0, 0.5, 0)", "distance_to_the_next_valence_band_eV": 0.03}, "structure": {"cell": {"a": 6.435, "b": 6.435, "c": 12.427, "alpha": 99.34, "beta": 99.13, "gamma": 103.32}, "sites": [["K", "2i", 0.063, 0.3236, 0.1538], ["K", "2i", 0.4125, 0.7244, 0.5868], ["Sb", "2i", 0.0772, 0.1989, 0.65], ["Sb", "2i", 0.4897, 0.7742, 0.087], ["Se", "2i", 0.0681, 0.216, 0.4066], ["Se", "2i", 0.1009, 0.2142, 0.8796], ["Se", "2i", 0.4757, 0.8155, 0.8628], ["Se", "2i", 0.493, 0.2524, 0.6753]], "relaxed_in": "r²SCAN+rVV10", "starting_structure": "a measured one from the Crystallography Open Database"}, "ground_state": {"method": "r²SCAN+rVV10", "program": "dft", "energy_above_hull_meV_per_atom": 0, "magnetic_order": "none"}, "run_times": {"this_property": ["r²SCAN+rVV10 single point with band energies, 6 runs (16 atoms, 24 k-points): from 8 s (bands at 2 k-points) to 40 s (bands at 320 k-points) on 16 vCPUs (AMD EPYC), summing to 2.6 min.", "BoltzTraP2, band interpolation and Boltzmann transport (16 atoms, 8 bands, 578 irreducible k-points): 10 s on 4 vCPUs (AMD EPYC).", "Together these used 43 vCPU-minutes."]}}